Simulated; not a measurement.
{"formula": "Rb2Na3InI6", "space_group": "C2/m", "property": "orbital make-up of the electronic states", "method": {"name": "r²SCAN+rVV10, with Löwdin's projections of the states", "program": "our DFT code", "known_error": "In our tests on 61 crystals, our DFT code and VASP agreed within 0.05 eV on a centre and 1 point on a share nine times in ten, but another choice of orbitals often changes a share by 10 to 60% of itself, and typically moves a centre by 0.1 eV, or by 0.3 for an early metal's d and 0.7 for a metal's p."}, "notes": ["Our DFT code projects the states on free atoms' orbitals, made orthogonal by Löwdin's method, and our own script averages over energy, so counts and shares are approximate.", "A shell's centre is the mean energy of the middle 80% of its filled states, over all its element's atoms, and its marks are the means around their 10% and 90% points. Its count includes its share of the bonds, so a formally empty shell has one too.", "Energies are from the valence-band top, and states are counted down to −17 eV. A shell may have gaps between its marks, so its centre is a mean and needn't be a level. Weight in a distant band can pull a mark far out, and the centre too.", "The shares of the highest filled and the lowest empty state are means over any states that are degenerate with them. Those within 0.3 eV can differ, since a flatter band nearby can outweigh that state.", "The rest of the states lies in shells that aren't named, such as most elements' outer s, or in no orbital, as between the atoms. Most metals' empty p shells aren't projected on, so their neighbours' counts and shares take in part of that weight.", "These states are calculated without spin–orbit coupling, which would split I 5p, In 5p and Rb 4p.", "The remaining notes are on the crystal's structure and ground state.", "The gap of a halide in r²SCAN+rVV10 is typically 25 to 35% too narrow, by our tests."], "values": {"filled_shells": {"Rb 4p": {"electrons_per_atom": 6.0, "centre_eV": -10.54, "lower_mark_eV": -10.7, "upper_mark_eV": -10.4}, "In 5s": {"electrons_per_atom": 2.0, "centre_eV": -2.75, "lower_mark_eV": -4.1, "upper_mark_eV": -0.2}, "In 5p": {"electrons_per_atom": 1.0, "centre_eV": null, "lower_mark_eV": null, "upper_mark_eV": -1.6}, "I 5p": {"electrons_per_atom": 5.6, "centre_eV": -1.77, "lower_mark_eV": -2.6, "upper_mark_eV": -1.2}}, "shares_within_0.3_eV_of_the_valence_band_top_percent": {"I 5p": 63, "In 5s": 34, "the rest": 3}, "shares_within_0.3_eV_of_the_conduction_band_bottom_percent": {"In 5p": 68, "I 5p": 11, "the rest": 21}, "shares_of_the_highest_filled_state_percent": {"I 5p": 64, "In 5s": 34, "the rest": 1}, "shares_of_the_lowest_empty_state_percent": {"In 5p": 70, "I 5p": 14, "the rest": 16}}, "structure": {"cell": {"a": 21.113, "b": 4.734, "c": 9.725, "beta": 105.69}, "sites": [["Rb", "4i", 0.335, 0, 0.172], ["Na", "2a", 0, 0, 0], ["Na", "4i", 0.3328, 0, 0.6675], ["In", "2c", 0, 0, 0.5], ["I", "4i", 0.1587, 0, 0.1012], ["I", "4i", 0.1715, 0, 0.5585], ["I", "4i", 0.491, 0, 0.7601]], "relaxed_in": "r²SCAN+rVV10", "starting_structure": "a calculated one from the Alexandria database"}, "ground_state": {"method": "r²SCAN+rVV10", "program": "our DFT code", "energy_above_hull_meV_per_atom": 28, "magnetic_order": "none"}, "notes_on_the_results": {"notes": ["Part of In 5p lies far down, among the s bands, which pull its lower mark down to −12.0 eV, and can pull its centre too, which comes out at −3.32 eV, so neither is given as a value.", "The highest energy at which Rb 4p holds most of the states is −10.34 eV, and the next band begins 6.10 eV above that."]}, "run_times": {"this_property": ["Our DFT code, r²SCAN+rVV10 single point with density of states (12 atoms, 108 k-points, 864-point k-mesh for the density of states): 39 s on 16 vCPUs (AMD EPYC)."]}}